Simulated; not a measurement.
{"formula": "Tl2SiS3", "space_group": "P-1", "property": "point defect", "of": {"defect": "N on S's site", "site": ["S", "2i", 0.479, 0.7511, 0.9962]}, "method": {"name": "r²SCAN+rVV10 supercell at one k-point, searched from several starting structures in PBEsol, corrected for its size, and set against HSE06's band edges", "program": "VASP 6.6.1, with our DFT code for the band edges and the permittivity, and pydefect 0.10.1 for the correction", "known_error": "Twenty-four acceptors' levels were 0.26 eV from measured ones on average, and mostly too deep, and localised holes were up to 0.8 eV too deep; formation energies were 0.5 eV off for Schottky and Frenkel pairs, nearly all in halides, and a like calculation of neutral oxygen vacancies was 0.8 eV off."}, "notes": ["Charges from +3 to −1 were calculated, in a supercell of 48 atoms whose images lie 10.7 Å apart. There, at one mean-value k-point, away from Γ, VASP relaxed 18 defect structures with PBEsol, and then, with r²SCAN+rVV10, the best at each charge that the defect held. A relaxation stops, often at its first step in the second functional, once it is predicted to gain under 4 meV more in the first or 8 meV in the second, and that gain is counted. One that runs out of steps may have up to 50 meV left. The size correction (after Kumagai and Oba) uses a static permittivity of 12 to 22 by axis. Of three sites it is on the one that is lowest at a charge of −1, by 1.07 and 1.24 eV in PBEsol. Its other charges were started only there, and on another site its levels may differ.", "N₂ is taken as no richer than at 1000 K and 1 bar, and all else is at 0 K.", "Only the nearest neighbours are listed, so longer bonds may be left out. In such a compound of Tl, HSE06's gap may be too wide as well as too narrow, and the levels' depths err with it. The edges' error also passes into the formation energies of charged states, and of those with a shallow or localised carrier.", "The remaining notes are on the crystal's structure and ground state.", "The gap in r²SCAN+rVV10 is typically 20 to 30% too narrow, by our tests.", "With spin–orbit coupling a gap in r²SCAN+rVV10 is usually too narrow, so it needn't be nearer the real one than the gap without."], "caution": "Some of these results are doubtful; see the notes after them.", "values": {"host_band_gap_eV": 2.64, "stable_charges": [0, -1], "further_charges_may_be_stable": true, "transition_levels": [{"charges": "0/-1", "above_valence_band_eV": 0.47, "below_conduction_band_eV": 2.17, "kind": "hole localised at the defect"}], "formation_energy_with_fermi_level_at_valence_band_top_eV": {"0": 2.36, "-1": 2.83}, "formation_energy_with_fermi_level_in_mid_gap_eV": 1.51, "growth_for_these_energies": {"favours_the_defect": "most", "chemical_potentials_from_elements_at_0_K_eV": {"N": -1.03, "S": -0.45}, "in_equilibrium_with": ["N₂ gas at 1000 K and 1 bar", "solid Tl₄SiS₄ from the Materials Project", "solid Si₃N₄ from the Materials Project"]}, "unpaired_electrons": {"0": 1, "-1": 0}, "capture_of_a_carrier": {"charge_before": 0, "captures": "electron", "zero_phonon_line_eV": 2.17, "relaxation_energy_eV": 0.56, "mean_phonon_energy_meV": 55, "huang_rhys_factor": null, "classical_barrier_to_nonradiative_capture_eV": 1.15, "emission_peak_if_radiative_eV": 1.61, "emission_width_at_300_K_eV": 0.47}}, "structure": {"cell": {"a": 6.549, "b": 6.681, "c": 8.328, "alpha": 68.2, "beta": 90.86, "gamma": 68.52}, "sites": [["Tl", "2i", 0.0592, 0.1115, 0.1713], ["Tl", "2i", 0.3112, 0.2574, 0.6098], ["Si", "2i", 0.4538, 0.4318, 0.1789], ["S", "2i", 0.1277, 0.5076, 0.2269], ["S", "2i", 0.2996, 0.7474, 0.5977], ["S", "2i", 0.479, 0.7511, 0.9962]], "relaxed_in": "r²SCAN+rVV10", "starting_structure": "a calculated one from the Materials Project"}, "ground_state": {"method": "r²SCAN+rVV10", "program": "our DFT code", "energy_above_hull_meV_per_atom": 0, "magnetic_order": "none"}, "notes_on_the_results": {"notes": ["Aligned by the mean electrostatic potential, HSE06's valence-band top lies 0.21 eV below r²SCAN+rVV10's, and its conduction-band bottom 0.18 eV above r²SCAN+rVV10's, whose gap is 2.25 eV with the supercell's settings. These values leave out spin–orbit coupling, which narrows the ground state's gap by 0.13 eV. Unless it is said below, a deep level stays put while those edges move, so its depth changes by that edge's shift.", "At the level (0/−1) the hole is localised on a single N (one with 2 Si neighbours). Its energy is taken from the orbital that it empties, in the distorted cell with that orbital filled, since r²SCAN would spread it out, and moves with the valence-band top from r²SCAN to HSE06. It isn't known whether the defect can turn positive, since no starting structure put a second hole into the first one's distortion.", "At a charge of −1, it has 2 Si at 1.70 Å, where S had 2 Si at 2.18 Å, and lies 0.5 Å off the site. At a charge of 0 the defect has the localised hole. 58% of its orbital is on one N, with 30% in all on four S nearby. The N's 2 bonds to Si, of 1.70 Å, lengthen by 0.04 Å. Farther out, one Tl at 2.83 Å moves most, by 0.43 Å outwards.", "At a charge of 0 the defect can capture an electron from the conduction-band bottom, which frees 2.17 eV. The atoms then move, by 7.5 amu^½ Å in mass-weighted distance, and give 0.56 eV to phonons, so the emission peaks at 1.61 eV. Of that relaxation, 0.19 eV is the correction for the cell's size, mostly for the ions' polarisation beyond it. The motion and its forces are only those within the cell. By the forces that set off that motion, the phonons' mean energy is 55 meV, and so the Huang–Rhys factor is 10. That makes the band 0.41 eV wide at half its height in the cold, and 0.47 eV at 300 K. The two states' parabolas cross 1.2 eV up, which is the classical barrier to capture without light. Any error in HSE06's gap passes into these energies. Stiff modes rule the phonons' mean energy, and far softer ones the atoms' motion, so that Huang–Rhys factor can't be trusted. In our tests in GaN, this method's emission peaks were 0.15 to 0.9 eV too low.", "At a charge of +3 at least one starting structure didn't settle, or rearranged the whole cell, and is left out.", "These further numbers aren't settled. A state at a charge of +1 isn't counted, since this method can't put a further, loosely held hole on the same footing as the trapped first one. If it is counted, then by r²SCAN+rVV10's own states, at +3, +2, +1, 0 and −1, without the trapped one, (+1/−1) lies 0.30 eV above the valence-band top.", "The remaining notes are on the crystal's structure and ground state.", "Learned potentials relaxed some other structures of this formula and put them higher, and DFT didn't calculate them, so one may still be lower."]}, "run_times": {"this_property": ["Our DFT code, r²SCAN single point (12 atoms, 36 k-points): 9 s on 4 vCPUs (AMD EPYC).", "Our DFT code, r²SCAN single point (12 atoms, 120 k-points): 8 s on 16 vCPUs (AMD EPYC).", "Our DFT code, r²SCAN single point with band energies, 2 runs (12 atoms, 36 k-points): 6 s (bands at 53 k-points) and 10 s (bands at 102 k-points) on 16 vCPUs (AMD EPYC).", "Our DFT code, r²SCAN single point with band energies, 2 runs (12 atoms, 36 k-points): 12 s (bands at 15 k-points) and 16 s (bands at 30 k-points) on 4 vCPUs (AMD EPYC).", "Our DFT code, HSE06 single point with band energies (12 atoms, 36 k-points, bands at 4 k-points): 2.4 min on 16 vCPUs (AMD EPYC).", "Our DFT code, r²SCAN single point with band energies (12 atoms, 60 k-points, bands at 4 k-points): 11 s on 4 vCPUs (AMD EPYC).", "Our DFT code, r²SCAN DFPT Γ-point phonons, permittivity and Born charges with their ground state (12 atoms, 48 k-points, further k-points of its own for the field's response): 44 s on 16 vCPUs (AMD EPYC).", "Our DFT code, r²SCAN DFPT Γ-point phonons with their ground state (12 atoms, 210 k-points): 83 s on 16 vCPUs (AMD EPYC).", "pydefect, finite-size charge corrections, 27 runs: 2 to 4 s each on 4 vCPUs (AMD EPYC), summing to 79 s.", "Its runs, timed or not, include those on the perfect crystal, and any on an element, but not those behind its hull of competing phases."]}}